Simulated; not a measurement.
{"title": "HF breaking the Si–O back bond of (*NH)₂(*O)SiF, with NH₃ as the proton's relay, on α-cristobalite SiO₂(101) with 4.9 single silanols per nm²", "sort": "cleavage of a back bond", "process": "chemical etching, by neutral molecules or atoms in a vacuum, with no ions, light or solvent", "equation": "(*NH)₂(*O)SiF + HF(g) + NH₃(g) → (*NH)₂SiF₂ + *OH + NH₃(g)", "notation": "A star marks an atom that is bound to the rest of the solid, a dot a dangling bond, and (g) one molecule or atom in the gas.", "surface": "α-cristobalite SiO₂(101) with 4.9 single silanols per nm². NH took the place of two of the O atoms that bind the reacting atom to the solid. On the reacting Si atom, F took the place of OH.", "molecules": ["HF, hydrogen fluoride", "NH₃, ammonia"], "series": [{"series": "A molecule breaks one of a surface atom's bonds (the etchant: HF; the surface: α-cristobalite SiO₂(101) with 4.9 single silanols per nm²; the site: 1; the bond: to *O (a back bond); the atom's end groups: F; the atom's bonds to the solid: 3; the atom's replaced neighbours: 2 NH)", "what_changes": "the proton's relay", "here": "NH₃"}, {"series": "A molecule breaks one of a surface atom's bonds (the etchant: HF; the proton's relay: NH₃; the surface: α-cristobalite SiO₂(101) with 4.9 single silanols per nm²; the site: 1; the atom's end groups: F; the atom's bonds to the solid: 3; the atom's replaced neighbours: 2 NH; the kind of bond: one to the solid)", "what_changes": "the bond", "here": "to *O (a back bond)"}, {"series": "A molecule breaks one of a surface atom's bonds (the etchant: HF; the proton's relay: NH₃; the surface: α-cristobalite SiO₂(101) with 4.9 single silanols per nm²; the site: 1; the atom's end groups: F; the atom's bonds to the solid: 3; the kind of bond: one to the solid)", "what_changes": "the atom's replaced neighbours, and where an atom has unlike bonds the one that breaks", "here": "2 NH, bond to *O (a back bond)"}], "method": {"slab": "The slab was cut from the bulk crystal, with two sheets of tetrahedra. Its lowest layers are held at the bulk's places, and their cut bonds are capped with H. Its top was annealed with the learned potential PET-MAD-S 1.6, and r²SCAN+rVV10 then chose among several forms. For this record DFT relaxed all but the 40 held atoms of the slab's 113 (Si₃₂N₂H₁₇O₆₁F), in a periodic cell of 12.86 by 12.86 Å at 99° (1.63 nm²) that is 25 Å high. The cell's sides and the held atoms' places were set beforehand, with our DFT code, another plane-wave PAW code.", "dft": "Plane-wave PAW DFT in VASP 6.6.1, with a cutoff of 500 eV, the Γ point alone, Gaussian smearing of 0.01 eV and a dipole correction. Each gas is one molecule in a box, at the same cutoff. The PAW datasets are VASP's F_GW_new, H_GW, N_GW_new, O_GW_new and Si, whose projectors are applied in real space on slabs. Structures were converged on r²SCAN+rVV10's own forces, to 0.03 eV/Å unless a doubt says otherwise, by our optimiser, in which a learned potential only chooses the next point. Each energy is then a single point from a fresh start, with its total moment held at a whole number. Where a closed shell on a slab had orbitals that polarise easily, or a narrow gap, a start with opposed moments was tried too, and a triplet if that won, if the gap was narrow or, in r²SCAN+rVV10, if one atom had filled and empty levels close together. A molecule with a small gap was tried at other total moments. Other methods began from r²SCAN+rVV10's moments, and on a slab kept an open shell's total. The lowest state is given, and that search can miss a lower one. The values in HSE06-D3(BJ), rev-vdW-DF2 and RPBE are such single points on r²SCAN+rVV10's structures, and not those methods' own minima or saddles. RPBE has no dispersion term, so can put a state that dispersion binds, as it does a large adsorbed molecule, far too high. Short launches in RPBE start each run, seed its spins, and print the charges of r²SCAN+rVV10's orbitals, which they then hold still. Their energies and forces, of which VASP can warn, aren't used. HSE06's exact exchange is on VASP's coarser grid (PRECFOCK = Fast), which by an estimate puts about 1% of such cases off by 0.02 to 0.05 eV, or over 10% of a small value.", "search": "Paths were searched with the potential PET-MAD (PET-MAD-S 1.6, learned from r²SCAN without spin), with D3(BJ) added. From 1 choice of reacting atoms it relaxed 189 poses with the bonds half made, tried to climb from 19 of them to saddles, and drove the bonds from 16 other starts, and found 21 paths, repeats included. 6 of the lowest paths were then tried in DFT. The record gives one that runs downhill from the gas if there is one, and otherwise the lowest, preferring those without side reactions. Each saddle has a negative curvature in DFT, and was followed down on both sides. A lower path, or another reaction altogether, may exist. Any barrier between the gas and the path's start wasn't searched for in DFT. Beside those counts, a second search from 33 new starts, with another learned potential, offered DFT two further paths. The path that is given came from it. The lowest product was also sought by a second search, from new starts. Adsorbed forms were then sought again, by 236 relaxations on PET-MAD, this time also keeping those in which a proton passes to a base. DFT relaxed 4 of the new forms, which gave the adsorbed complex.", "clusters": "A value “on a cluster” is the slab's in HSE06-D3(BJ), plus the named method's less HSE06-D3(BJ)'s on H11F2N3OSi2, which is cut from each structure around the reacting atoms, with H on its 5 cut bonds. A gas is its own cluster. Those runs are PySCF's, all-electron and scalar-relativistic (X2C), with density fitting and no counterpoise correction. The functionals are in x2c-TZVPPall with added diffuse functions, and the VV10 and rVV10 terms are evaluated on densities that were converged without them. CCSD(T) is on restricted Hartree–Fock orbitals in x2c-TZVPPall, with a frozen core, and without the empty natural orbitals that MP2 and HSE06 hardly fill. MP2 adds those orbitals and the step to x2c-QZVPPall with diffuse functions, without extrapolating. Whatever the cluster leaves out, such as most of a molecule's binding by dispersion, stays the hybrid's. In six steps of deposition, ωB97M-V's values on a cluster lay a mean 0.07 eV (6%) from its values on the whole slab in our DFT code, mostly binding more, and 0.19 eV (25%) for one adsorption.", "zero_point_terms": "They are harmonic, from the vibrations of 14 atoms at and around the reacting bonds, with all the others held. DFT's are from central differences of 0.03 Å, which soften the turning of an X–H, so that a free H₂'s or HF's reads up to about 200i cm⁻¹. "}, "known_errors": ["Where 17 saddles from the same search were set against experiments, mostly for small molecules on silicon and metals, r²SCAN+rVV10's energy from the gas was off by 0.38 eV on average (70% of their mean size), and too low in 16. Against seven measured activation energies of eliminations from silanes, halodisilanes and germanes in the gas, r²SCAN+rVV10 with zero-point terms was off by 0.18 eV on average (8%), and missed our mark on the changes between like reactions (0.28 eV off, or about 100% of their mean size). On those molecules ωB97M-V (7%) and CCSD(T) (5%) met our marks. The highest step of one atom's removal didn't predict the measured activation energies of eight whole etches of Si and SiO₂, and missed our mark. Three of those, all by halogens or their atoms, had a stage for which no path to a stable product was found, and the other five were off by 0.8 eV on average (about 80%). These checks, and any counts of repeated searches, are from calculations in our DFT code, another code. The quickest 26 of 28 steps that were searched afresh in both codes had the same sort of outcome, though in one a search found only a part of the path. Their r²SCAN+rVV10 barriers and other energies differed by a mean 0.018 eV (under 2%), and by at most 0.05 eV but for two reaction energies (0.13 and 0.28 eV), whose searches probably found different products. The other 2 weren't compared.", "In a random 44 steps with a whole barrier, a harder search from another seed moved that by a mean 0.04 eV (3%), and lowered no highest saddle by over 0.05 eV, but in two it found only a barrier 0.3 or 0.5 eV (5 or 48%) higher. Of eight with a partial or stray path, it lowered one by 1.05 eV (75% of those barriers' mean). Of 11 with no barrier, it gave a saddle in one. ", "Energies are electronic ones, extrapolated to no smearing, with no zero-point, thermal or entropy terms and no spin–orbit coupling. They hold for this slab and coverage, and the slab's size wasn't varied for this case.", "A lower adsorbed form may still lie nearby. "], "doubts": ["Some of these results are doubtful; see the notes after them."], "reacting_bonds": {"mechanism_searched": "The reacting Si atom gains F, and the O atom from which it parts gains H. The proton goes by way of NH₃, which takes it and gives up one of its own.", "site_and_mechanism": "by a relay", "bonds_to_form": ["Si81–F114", "N116–H115", "O57–H117"], "bonds_to_break": ["F114–H115", "N116–H117", "Si81–O57"]}, "outcome": "One saddle was found on the path. After that the atoms had to be dragged into the product's bonding, and fell out of it when they were let go, so the path's end is no minimum. The path's end lies 0.26 eV above the saddle, so the whole step needs more than its barrier. The step's largest rise is from the adsorbed complex to the products apart.", "values": [{"quantity": "barrier, for a later part of the step", "definition": "The energy of the saddle less that of the adsorbed complex. The path itself starts 1.14 eV above the latter, and no barrier between those two was calculated.", "eV": {"r²SCAN+rVV10": 1.3, "CCSD(T) on a cluster": 1.38, "HSE06-D3(BJ)": 1.38, "rev-vdW-DF2": 1.28, "RPBE": 1.35, "ωB97M-V on a cluster": 1.32}, "agreement": "The slab's 3 methods with dispersion span 0.10 eV, or 8% of r²SCAN+rVV10's value.", "zero_point_term_to_add_eV": {"r²SCAN+rVV10": -0.01}}, {"quantity": "saddle's energy from the gas, for a later part of the step", "definition": "The energy of the saddle less that of the reactants apart. It's negative where the saddle lies below the gas's level.", "eV": {"r²SCAN+rVV10": -0.52, "CCSD(T) on a cluster": -0.18, "HSE06-D3(BJ)": -0.31, "rev-vdW-DF2": -0.43, "RPBE": 0.41, "ωB97M-V on a cluster": -0.36}, "agreement": "The slab's 3 methods with dispersion agree on the sign, and span 0.21 eV, or 40% of r²SCAN+rVV10's value. RPBE, without dispersion, has the opposite sign to r²SCAN+rVV10.", "zero_point_term_to_add_eV": {"r²SCAN+rVV10": 0.25}}, {"quantity": "largest rise", "definition": "Each method's own largest rise from one state to a later one, between the reactants and the products, among the states that it calculated. In r²SCAN+rVV10 it's from the adsorbed complex to the products apart. In r²SCAN+rVV10 its surface after the step lies 0.24 eV above the lowest product found, so a better way to the gas may need up to that much less.", "eV": {"r²SCAN+rVV10": 1.81, "CCSD(T) on a cluster": 1.68, "HSE06-D3(BJ)": 1.81, "rev-vdW-DF2": 1.81, "RPBE": 1.35, "ωB97M-V on a cluster": 1.74}, "agreement": "The slab's 3 methods with dispersion span 0.00 eV, or 0% of r²SCAN+rVV10's value.", "zero_point_term_to_add_eV": {"r²SCAN+rVV10": -0.17}}, {"quantity": "adsorption energy", "definition": "The energy of the adsorbed complex less that of the reactants apart. It's negative where the gas binds, and includes a proton's move to a base. Only places near the reacting sites were searched.", "eV": {"r²SCAN+rVV10": -1.81, "CCSD(T) on a cluster": -1.56, "HSE06-D3(BJ)": -1.69, "rev-vdW-DF2": -1.71, "RPBE": -0.94, "ωB97M-V on a cluster": -1.67}, "agreement": "The slab's 3 methods with dispersion agree on the sign, and span 0.12 eV, or 7% of r²SCAN+rVV10's value. RPBE, without dispersion, has the same sign as r²SCAN+rVV10.", "zero_point_term_to_add_eV": {"r²SCAN+rVV10": 0.26}}, {"quantity": "reaction energy", "definition": "The energy of the products apart less that of the reactants apart. It's negative where the step releases energy. The surface after was relaxed from this path's end, and may not be in its lowest form.", "eV": {"r²SCAN+rVV10": -0.01, "CCSD(T) on a cluster": 0.12, "HSE06-D3(BJ)": 0.12, "rev-vdW-DF2": 0.09, "RPBE": 0.21, "ωB97M-V on a cluster": 0.06}, "agreement": "The slab's 3 methods with dispersion lie on both sides of zero, and span 0.13 eV.", "zero_point_term_to_add_eV": {"r²SCAN+rVV10": 0.09}}, {"quantity": "reaction energy to the lowest product found", "definition": "The same equation's energy, to the lowest product of a separate search over sites and conformers, which a learned potential proposed and DFT relaxed. No path to that product was calculated. This case's series take this value. Its route or site: by a relay. In it O57 is bonded to H117 and Si53; Si81 is bonded to F113, F114, N78 and N85; F114 is bonded to Si81; H117 is bonded to O57.", "eV": {"r²SCAN+rVV10": -0.24, "HSE06-D3(BJ)": -0.1, "rev-vdW-DF2": -0.17, "RPBE": 0.09}, "agreement": "The slab's 3 methods with dispersion agree on the sign, and span 0.14 eV, or 58% of r²SCAN+rVV10's value. RPBE, without dispersion, has the opposite sign to r²SCAN+rVV10."}], "notes": ["In the adsorbed complex a proton is already shared or has passed to a base, and no other bond has changed. That is the lowest state found before the highest saddle.", "Where two minima follow each other on the path, the saddle between them wasn't located. They can differ in conformation or in bonding.", "No rate is given, since the barrier or the vibrations that were calculated don't support one."], "states": {"about": "All of these are r²SCAN+rVV10's, unless a key names another method. An atom's number is its place in the cell, and a bonded neighbour is any atom within about 1.3 times the sum of the covalent radii, which at a saddle can be a mere contact. Energies count from the surface before the step, with any arriving gas far away. An imaginary wavenumber is from DFT's curvature along a direction that the optimiser's model gave, so its size is roughly a lower limit. Stiff vibrations are the harmonic ones above 1300 cm⁻¹, of the atoms around the reacting bonds alone. A slab's gap and edges are those of the whole thin slab at its k-points, surface states and underside included, so they aren't the material's own. Where a molecule has no bound empty level, its LUMO is a state of its box. The dipole is the whole cell's, and is positive where its positive end is on top. Bader's charges are from VASP's smooth valence density, in basins that critic2 found, and in tests lay up to 0.23 e from those of our DFT code (about 6% of Si's, and 10% of H's). ", "in_order": [{"state": "the surface before the step", "is": "a minimum", "lengths_Å": {"Si81–O57": 1.62}, "stiff_vibrations_per_cm": [3495, 3522], "bonded_neighbours_Å": {"O57": "Si53 1.62, Si81 1.62", "Si81": "F113 1.60, O57 1.62, N78 1.70, N85 1.70"}, "bader_charges_e": {"O57": -1.63, "Si81": 3.19}, "gap_eV": {"r²SCAN+rVV10": 5.85, "HSE06-D3(BJ)": 6.76}, "band_edges_from_the_vacuum_eV": {"r²SCAN+rVV10": {"highest_filled": -7.33, "lowest_empty": -1.48}, "HSE06-D3(BJ)": {"highest_filled": -8.11, "lowest_empty": -1.35}}, "dipole_e_Å": 0.04, "angles_deg": {"Si81–O57–Si53": 135}}, {"state": "the first arriving gas", "is": "a molecule of HF", "lengths_Å": {"F114–H115": 0.92}, "stiff_vibrations_per_cm": [4055], "bonded_neighbours_Å": {"F114": "H115 0.92", "H115": "F114 0.92"}, "bader_charges_e": {"F114": -0.77, "H115": 0.77}, "homo_lumo_gap_eV": {"r²SCAN+rVV10": 9.72, "HSE06-D3(BJ)": 10.73}}, {"state": "the second arriving gas", "is": "a molecule of NH₃", "lengths_Å": {"N116–H117": 1.01}, "stiff_vibrations_per_cm": [1663, 1665, 3449, 3570, 3574], "bonded_neighbours_Å": {"N116": "H118 1.01, H117 1.01, H119 1.01", "H117": "N116 1.01"}, "bader_charges_e": {"N116": -1.23, "H117": 0.41}, "homo_lumo_gap_eV": {"r²SCAN+rVV10": 6.21, "HSE06-D3(BJ)": 6.75}}, {"state": "the adsorbed complex", "is": "a minimum off the path, the lowest that was found before the step's heavy atoms react, which may lie at another site", "energy_eV": -1.81, "lengths_Å": {"N116–H115": 1.05, "F114–H115": 2.58, "N116–H117": 1.02, "F114–H103": 1.43, "F114–H109": 1.48}, "bonded_neighbours_Å": {"H103": "O99 1.03", "H109": "O106 1.02", "F114": "none", "H115": "N116 1.05", "N116": "H119 1.01, H117 1.02, H118 1.05, H115 1.05", "H117": "N116 1.02"}, "bader_charges_e": {"H103": 0.71, "H109": 0.7, "F114": -0.81, "H115": 0.59, "N116": -1.35, "H117": 0.55, "sum over the atoms from the gas": 0.05}, "gap_eV": {"r²SCAN+rVV10": 5.77, "HSE06-D3(BJ)": 6.56}, "dipole_e_Å": 0.43}, {"state": "the path's start", "is": "a minimum", "energy_eV": -0.68, "lengths_Å": {"Si81–F114": 4.07, "N116–H115": 1.04, "O57–H117": 2.09, "F114–H115": 5.84, "N116–H117": 1.03, "Si81–O57": 1.64}}, {"state": "the saddle", "is": "a saddle", "energy_eV": -0.52, "lengths_Å": {"Si81–F114": 2.61, "N116–H115": 1.03, "O57–H117": 2.05, "F114–H115": 5.74, "N116–H117": 1.03, "Si81–O57": 1.67}, "angles_deg": {"H115–F114–Si81": 41, "O57–Si81–F114": 166, "F114–H115–N116": 44, "H117–N116–H115": 108, "N116–H117–O57": 148, "Si81–O57–H117": 95}, "bonded_neighbours_Å": {"O57": "Si53 1.62, Si81 1.67", "Si81": "F113 1.61, O57 1.67, N78 1.68, N85 1.71", "F114": "none", "H115": "N116 1.03", "N116": "H119 1.02, H118 1.03, H117 1.03, H115 1.03", "H117": "N116 1.03"}, "bader_charges_e": {"O57": -1.63, "Si81": 3.18, "F114": -0.82, "H115": 0.57, "N116": -1.33, "H117": 0.57}, "gap_eV": {"r²SCAN+rVV10": 5.22, "HSE06-D3(BJ)": 6.09}, "dipole_e_Å": 0.27}, {"state": "intermediate 1", "is": "a minimum", "energy_eV": -1.17, "lengths_Å": {"Si81–F114": 1.7, "N116–H115": 1.03, "O57–H117": 1.86, "F114–H115": 4.85, "N116–H117": 1.04, "Si81–O57": 1.79}}, {"state": "the path's end", "is": "no minimum, but the point to which the atoms were dragged", "energy_eV": -0.26, "lengths_Å": {"Si81–F114": 1.61, "N116–H115": 1.02, "O57–H117": 0.97, "F114–H115": 5.19, "N116–H117": 2.82, "Si81–O57": 2.67}}, {"state": "the surface after the step", "is": "a minimum", "lengths_Å": {"Si81–F114": 1.61, "O57–H117": 0.97, "Si81–O57": 2.67}, "stiff_vibrations_per_cm": [3492, 3515, 3739], "bonded_neighbours_Å": {"O57": "H117 0.97, Si53 1.62", "Si81": "F113 1.60, F114 1.61, N78 1.69, N85 1.70", "F114": "Si81 1.61", "H117": "O57 0.97"}, "bader_charges_e": {"O57": -1.49, "Si81": 3.2, "F114": -0.86, "H117": 0.69}, "gap_eV": {"r²SCAN+rVV10": 5.8, "HSE06-D3(BJ)": 6.66}, "band_edges_from_the_vacuum_eV": {"r²SCAN+rVV10": {"highest_filled": -7.15, "lowest_empty": -1.35}, "HSE06-D3(BJ)": {"highest_filled": -7.94, "lowest_empty": -1.27}}, "dipole_e_Å": 0.1}, {"state": "the leaving gas", "is": "a molecule of NH₃", "lengths_Å": {"N116–H115": 1.01}, "stiff_vibrations_per_cm": [1661, 1662, 3443, 3564, 3565], "bonded_neighbours_Å": {"H115": "N116 1.01", "N116": "H119 1.01, H118 1.01, H115 1.01"}, "bader_charges_e": {"H115": 0.39, "N116": -1.2}, "homo_lumo_gap_eV": {"r²SCAN+rVV10": 6.21, "HSE06-D3(BJ)": 6.76}}]}, "structures": {"about": "Positions in Å of the reacting groups and the atoms that hold them, with the vacuum along +z. The minima and saddles are r²SCAN+rVV10's. The slab is periodic in its plane, so two bonded atoms may be printed a cell apart.", "the path's start": "Si53 6.85 9.58 11.35; O57 6.83 10.86 12.36; N78 4.27 11.65 11.86; Si81 5.60 11.84 12.86; N85 6.27 13.39 12.97; F113 5.33 11.32 14.35; F114 2.31 12.69 15.10; H115 9.35 12.45 14.63; N116 8.61 11.73 14.63; H117 8.28 11.61 13.66; H118 8.96 10.81 14.93; H119 7.81 12.02 15.20", "the saddle": "Si53 6.73 9.76 11.35; O57 6.68 11.09 12.27; N78 4.12 11.77 11.87; Si81 5.41 11.96 12.93; N85 6.08 13.52 13.03; F113 5.38 11.19 14.34; F114 3.41 12.84 14.36; H115 9.14 12.49 14.67; N116 8.36 11.81 14.63; H117 8.07 11.73 13.64; H118 8.63 10.87 14.93; H119 7.55 12.15 15.16", "the surface after the step": "Si53 6.94 9.63 11.36; O57 7.05 10.97 12.27; N78 4.23 11.85 12.10; Si81 5.10 12.37 13.45; N85 6.26 13.58 13.13; F113 5.52 11.11 14.33; F114 4.12 13.08 14.50; H117 7.93 11.29 12.53"}, "notes_on_the_results": {"doubts": ["The path's start lies 1.14 eV above the adsorbed complex. No path up to it was converged, so a higher saddle may lie there.", "At the path's start F114–H115 parted already. No saddle was located for that, and one may lie higher."]}, "run_times": ["relaxations with the learned potential PET-MAD and D3(BJ) (113 atoms): 74 s on 8 vCPUs (Intel Xeon).", "search for the lowest product with the learned potential PET-MAD and D3(BJ), 2 runs (115 to 119 atoms): 365 to 485 s each on 16 vCPUs (AMD EPYC).", "search for the step's paths with the learned potential PET-MAD and D3(BJ) (119 atoms): 7,189 s on 16 vCPUs (AMD EPYC).", "starts for a second search with the learned potential PET-MAD and D3(BJ) (119 atoms): 413 s on 8 vCPUs (AMD EPYC).", "searches for saddles and their ends with a learned potential, and not DFT (119 atoms): 121 s on one shared H100.", "single points on a second search's paths with the learned potential PET-MAD and D3(BJ) (119 atoms): 250 s on 4 vCPUs (AMD EPYC).", "first guesses at the step's saddles with the learned potential PET-MAD and D3(BJ) (115 atoms): 202 s on 16 vCPUs (Intel Xeon).", "relaxations with a learned potential, and not DFT (115 atoms): 56 s on one shared H100.", "checks of the proposed structures with the learned potential PET-MAD and D3(BJ) (115 atoms): 32 s on 8 vCPUs (AMD EPYC).", "search for adsorbed complexes with the learned potential PET-MAD and D3(BJ), 2 runs (119 atoms): 872 to 1,434 s each on 16 vCPUs (AMD EPYC, Intel Xeon).", "single points of a molecule or a capped cluster in HSE06-D3(BJ), ωB97M-V, r²SCAN+rVV10, in a triple-zeta basis, in PySCF, 7 runs (2 to 19 atoms): 8 to 153 s each on 8 vCPUs (AMD EPYC, Intel Xeon).", "CCSD(T) of a molecule or a capped cluster in a triple-zeta basis, with MP2 in a quadruple-zeta one, in PySCF, 4 runs (2 to 13 atoms): 7 to 154 s each on 8 vCPUs (AMD EPYC).", "CCSD(T) of a molecule or a capped cluster in a triple-zeta basis, with MP2 in a quadruple-zeta one, in PySCF, 3 runs (15 to 19 atoms): 190 to 579 s each on 16 vCPUs (AMD EPYC, Intel Xeon)."]}